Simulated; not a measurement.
{"formula": "C9H6INO", "space_group": "P2_1/c", "property": "relaxed structure and formation energy", "method": {"name": "r²SCAN+rVV10", "program": "dft", "known_error": "On molecular and organic crystals with hydrogen in our tests, none with a Hubbard U, it put 14 formation energies 0.1 eV per atom below their measured enthalpies, and made volumes 5% too small, on average. Its competing phases and elements may have used any of our builds. Put on one zero, their energies agreed within 0.13 meV per atom in nine of ten, but about one magnetic run in fifty ended in another state."}, "notes": ["The values with spin–orbit coupling rest on a further run, with no atom moved. All the others leave it out.", "The hull is built from a list of measured and predicted phases of these elements, in the same method. Most of those were relaxed by a learned potential and then loosely by DFT, which in a few left the potential's cell as it was.", "The formation energy leaves out zero-point energy, which matters with so much hydrogen.", "The cohesive energy is relative to free atoms, and not to free molecules.", "An organic compound can lie far above the hull and still keep, since its bonds change only over high barriers.", "The groups are judged by their atoms' distances, and leave out bonds to metals.", "A label such as C1 counts that element's sites, in the structure's order.", "The formation energy is relative to graphite, H₂ molecules, O₂ molecules, N₂ molecules and solid I₂.", "Our list of phases has no other structure of this formula, so none was compared.", "In a crystal of molecules, the gap in r²SCAN+rVV10 was typically 35 to 45% narrower than by G₀W₀ in our tests."], "structure": {"cell": {"a": 7.108, "b": 8.162, "c": 15.089, "beta": 112.15}, "sites": [["C", "4e", 0.1336, 0.1997, 0.417], ["C", "4e", 0.1503, 0.2122, 0.9967], ["C", "4e", 0.183, 0.5591, 0.8463], ["C", "4e", 0.1922, 0.0335, 0.4268], ["C", "4e", 0.2149, 0.2115, 0.5856], ["C", "4e", 0.2432, 0.7199, 0.8563], ["C", "4e", 0.2632, 0.5424, 0.019], ["C", "4e", 0.3158, 0.7076, 0.4473], ["C", "4e", 0.3275, 0.7077, 0.0285], ["H", "4e", 0.0782, 0.2546, 0.3465], ["H", "4e", 0.1123, 0.0834, 0.9929], ["H", "4e", 0.1297, 0.4989, 0.7771], ["H", "4e", 0.226, 0.2276, 0.1509], ["H", "4e", 0.241, 0.7084, 0.2953], ["H", "4e", 0.3676, 0.5818, 0.4536], ["O", "4e", 0.3094, 0.5155, 0.1796], ["N", "4e", 0.264, 0.0518, 0.5968], ["I", "4e", 0.4635, 0.659, 0.6575]], "relaxed_in": "r²SCAN+rVV10", "before_relaxation": {"source": "a measured one from the Crystallography Open Database", "space_group": "P2_1/c", "cell": {"a": 7.248, "b": 8.275, "c": 15.151, "beta": 111.78}, "sites": [["C", "4e", 0.1349, 0.1945, 0.4191], ["C", "4e", 0.1504, 0.2209, 0.9987], ["C", "4e", 0.1881, 0.5585, 0.8481], ["C", "4e", 0.1965, 0.0313, 0.4289], ["C", "4e", 0.2147, 0.204, 0.5869], ["C", "4e", 0.2483, 0.7176, 0.8572], ["C", "4e", 0.2639, 0.5456, 0.0193], ["C", "4e", 0.3165, 0.7099, 0.4471], ["C", "4e", 0.3275, 0.7092, 0.0277], ["H", "4e", 0.0839, 0.2442, 0.3583], ["H", "4e", 0.1167, 0.1094, 0.9937], ["H", "4e", 0.1409, 0.5088, 0.7873], ["H", "4e", 0.2233, 0.235, 0.1414], ["H", "4e", 0.2436, 0.7224, 0.303], ["H", "4e", 0.3568, 0.6, 0.4523], ["O", "4e", 0.3132, 0.5199, 0.1806], ["N", "4e", 0.2651, 0.0469, 0.5969], ["I", "4e", 0.4587, 0.658, 0.6551]]}}, "values": {"formation_energy_eV_per_atom": 0.051, "energy_above_hull_meV_per_atom": 395, "cohesive_energy_eV_per_atom": 5.09, "band_gap_eV": 2.26, "gap_is_direct": false, "least_direct_gap_eV": 2.32, "density_g_per_cm3": 2.22, "volume_Å3_per_atom": 11.26, "magnetic_order": "none", "formation_energy_with_spin_orbit_eV_per_atom": 0.052, "band_gap_with_spin_orbit_eV": 2.23, "least_direct_gap_with_spin_orbit_eV": 2.29, "covalent_groups_of_non_metals_per_formula_unit": {"C9H6INO": 1}, "dimensions_of_bonding": 0, "is_polar": false, "nearest_neighbours_Å": {"C–H": 1.08, "O–N": 1.29, "C–N": 1.34, "C–C": 1.37, "C–I": 2.12}, "neighbours": {"C1, C2, C3, C6 and C8": "1 H at 1.08 to 1.09 Å and 2 C at 1.37 to 1.41 Å (C–C–C 119 to 122°)", "C4": "3 C (2 at 1.41 and 1 at 1.43 Å)", "C5": "1 H at 1.08 Å, 1 N at 1.34 Å and 1 C at 1.39 Å (N–C–C 122°)", "C7": "1 N at 1.40 Å and 2 C at 1.41 and 1.43 Å", "C9": "2 C at 1.38 and 1.41 Å (119° apart) and 1 I at 2.12 Å", "H1, H2, H3, H4, H5 and H6": "1 C at 1.08 to 1.09 Å", "O": "1 N at 1.29 Å", "N": "1 O at 1.29 Å and 2 C at 1.34 and 1.40 Å", "I": "1 C at 2.12 Å"}, "lowest_mixture_of_other_formulas": [{"formula": "C", "share_of_atoms": 0.5}, {"formula": "NH4I", "space_group": "P4/nmm", "share_of_atoms": 0.333, "formation_energy_eV_per_atom": -0.499, "structure_is_from": "the Materials Project"}, {"formula": "H2O", "space_group": "R-3", "share_of_atoms": 0.167, "formation_energy_eV_per_atom": -1.067, "structure_is_from": "the Materials Project"}], "energy_above_that_mixture_meV_per_atom": 395}, "measured": ["Measured at 200 K: a = 7.248 Å, b = 8.275 Å, c = 15.151 Å and β = 111.78° (Hwang et al., Journal of the American Chemical Society, 2014; COD 4122267). The relaxed volume is 3.9% smaller. In the measured cell, the relaxed fractional coordinates put every atom but H within 0.08 Å of its measured place, and every H within 0.22 Å. A measured place of H is often rough, above all where it was found with X-rays, which hardly see H and put it too near the atom that it is bonded to."], "notes_on_the_results": {"notes": ["DFT reaches this structure both by itself and after a learned potential has taken the relaxation's first steps. No distortion of lower symmetry was looked for, except any that an order of spins or orbitals brings, so the crystal may be unstable against one.", "The strongest bonds, judged by their lengths, form separate C₉H₆ONI groups, and the shortest contact between those is H–H at 2.17 Å. Between atoms other than H it is O–I at 2.77 Å.", "No moments survive from a start with parallel spins.", "The band gap is indirect, from a point near k = (0.08, 0, −0.47) to the zone-boundary point k = (0.5, 0, 0). The least direct gap lies at a point near k = (0.2, 0, −0.59). Here k is in the reciprocal axes of the conventional cell."]}, "run_times": {"relaxation_and_ground_state": ["The learned potential PET-MAD, first guess at the structure, which DFT may not use (72 atoms): 43 s on 4 vCPUs (AMD EPYC).", "r²SCAN+rVV10 single point, 3 runs (72 atoms): from 14 s (12 k-points) to 38 s (18 k-points, spin-polarised) on 16 vCPUs (Intel Xeon), summing to 72 s.", "r²SCAN+rVV10 relaxation, 5 runs (72 atoms): from 17 s (8 k-points, 9 steps) to 37 s (12 k-points, 13 steps) on 16 vCPUs, summing to 2.4 min.", "r²SCAN+rVV10 single point with band energies, 3 runs (72 atoms, 18 k-points): from 26 s (bands at 59 k-points) to 41 s (bands at 32 k-points) on 16 vCPUs, summing to 96 s.", "r²SCAN+rVV10+SOC single point with band energies (72 atoms, 12 k-points, bands at 15 k-points): 46 s on 16 vCPUs (Intel Xeon).", "Together these used 98 vCPU-minutes."]}}